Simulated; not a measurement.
{"formula": "YSbSe3", "space_group": "P2_1/m", "property": "point defect", "of": {"defect": "Te on Sb's site"}, "method": {"name": "HSE06 supercell at one k-point, with the atoms held where r²SCAN+rVV10 left them after a search in PBEsol, and corrected for its size", "program": "VASP 6.6.1, with our DFT code for the band gap and the permittivities, and pydefect 0.10.1 for the correction", "known_error": "Twenty donors' levels were 0.13 eV from measured ones on average, but the eight deeper than 0.1 eV were 0.3 off and the worst 1.2; it binds localised holes less deeply than our study in r²SCAN, by up to 2 eV in the widest gaps."}, "notes": ["Charges from +1 to −1 were calculated, in a supercell of 50 atoms whose images lie 10.9 Å apart. There, at one mean-value k-point, away from Γ, VASP relaxed twelve defect structures with PBEsol, and then, with r²SCAN+rVV10, the best at each charge that the defect held. A relaxation stops, often at its first step in the second functional, once it is predicted to gain under 4 meV more in the first or 8 meV in the second, and that gain is counted. One that runs out of steps may have up to 50 meV left. The size correction (after Kumagai and Oba) uses a static permittivity of 8 to 28 by axis.", "Only the nearest neighbours are listed, so longer bonds may be left out.", "The remaining notes are on the crystal's structure and ground state.", "Without spin–orbit coupling, a narrow gap in r²SCAN+rVV10 of a compound of Sb, Te, Hg or Tl can be too wide as well as too narrow."], "structure": {"cell": {"a": 7.237, "b": 4.044, "c": 9.69, "beta": 90.37}, "sites": [["Y", "2e", 0.0745, 0.25, 0.1839], ["Sb", "2e", 0.4128, 0.25, 0.7979], ["Se", "2e", 0.1, 0.25, 0.6569], ["Se", "2e", 0.4211, 0.25, 0.3424], ["Se", "2e", 0.7718, 0.25, 0.9921]], "relaxed_in": "r²SCAN+rVV10", "starting_structure": "a calculated one from the Alexandria database"}, "values": {"host_band_gap_eV": 1.33, "stable_charges": [1, -1], "transition_levels": [{"charges": "+1/-1", "above_valence_band_eV": 0.69, "below_conduction_band_eV": 0.65}]}, "ground_state": {"method": "r²SCAN+rVV10", "program": "our DFT code", "energy_above_hull_meV_per_atom": 30, "magnetic_order": "none"}, "notes_on_the_results": {"notes": ["VASP then ran HSE06 on four of the defect's structures and on the perfect cell, with the atoms held. Those are the states that were stable in r²SCAN or might become so, and the hybrid hasn't tested any other charge. The valence-band top is the perfect cell's highest level, moved by r²SCAN's step from its k-point to the true top, and the gap of 1.3 eV is HSE06's by our DFT code. These values leave out spin–orbit coupling, which narrows the ground state's gap by 0.05 eV.", "As the Fermi level rises through the gap, the defect's charge goes from +1 to −1. (+1/−1) lies 0.69 eV above the valence-band top and 0.65 eV below the conduction-band bottom. It takes more than one electron at once (negative U), and there the charge 0 lies 0.11 eV higher.", "Counting from the valence-band top, the study from r²SCAN+rVV10's energies, in the same gap, has (+1/0) at 0.64 eV; (0/−1) at 0.66 eV. That study's energy at a charge of 0 isn't plain r²SCAN's, whose self-interaction tends to spread a carrier. The trapped hole's energy is taken from its orbital, as calculated in the same structure without that carrier.", "At a charge of +1, it has 6 Se at 2.58 to 3.19 Å, where Sb had 6 Se at 2.64 to 3.20 Å. At a charge of −1, it has 3 Se at 2.66 to 2.82 Å, where Sb had 6 Se at 2.64 to 3.20 Å (of which 3 Se are now 3.81 to 3.85 Å away), and lies 1.0 Å off the site.", "With self-interaction taken out, the study in r²SCAN traps a hole 0.66 eV from the valence-band top, at a charge of 0. Methods can differ by half an eV or more on such a carrier, even on one structure."]}, "run_times": {"this_property": ["Our DFT code, r²SCAN single point, 2 runs (10 atoms): 13 s (36 k-points) and 20 s (140 k-points) on 4 vCPUs (AMD EPYC).", "Our DFT code, r²SCAN single point with band energies (10 atoms, 36 k-points, bands at 86 k-points): 12 s on 16 vCPUs (AMD EPYC).", "Our DFT code, r²SCAN single point with band energies, 2 runs (10 atoms, 36 k-points): 12 s (bands at 22 k-points) and 22 s (bands at 29 k-points) on 4 vCPUs (AMD EPYC).", "Our DFT code, HSE06 single point with band energies (10 atoms, 72 k-points, bands at 3 k-points): 4.0 min on 16 vCPUs (Intel Xeon).", "Our DFT code, r²SCAN single point with band energies (10 atoms, 72 k-points, bands at 4 k-points): 11 s on 4 vCPUs (Intel Xeon 6975P-C).", "Our DFT code, r²SCAN DFPT Γ-point phonons, permittivity and Born charges with their ground state (10 atoms, 96 k-points, further k-points of its own for the field's response): 68 s on 16 vCPUs (AMD EPYC).", "pydefect, finite-size charge corrections, 18 runs: 1 to 4 s each on 4 vCPUs, summing to 40 s.", "Its runs, timed or not, include those on the perfect crystal, and the semilocal search for the defect's structures."]}}